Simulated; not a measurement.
{"formula": "V2WAl", "space_group": "Ama2", "property": "plasma frequency and Fermi velocity", "method": {"name": "r²SCAN", "program": "The DFT code and BoltzTraP2 26.3.1", "known_error": "In our tests on 28 metals, its plasma frequencies missed the measured ones by 13% in the median and were mostly too high, most of all in the magnets Fe and FeSn, at 1.7 and 2.6 times the measured."}, "notes": ["BoltzTraP2 interpolated the bands from 768 irreducible k-points. The sums over the Fermi surface are at 300 K, without spin–orbit coupling. The plasma frequency is Drude's, unscreened. All electrons are taken to have one mean free path λ, which isn't calculated. Correlations that make electrons heavier are left out.", "These are the figures of the magnetic order that is given, and can change much with that order."], "caution": "The crystal's structure or ground state is in some doubt; see the notes after the results.", "values": {"plasma_frequency_eV": 2.8, "rms_fermi_velocity_1e5_m_per_s": 2.17, "resistivity_times_mean_free_path_1e-16_ohm_m2": 14.7, "lowest_plasma_frequency_eV": 2.55, "highest_plasma_frequency_eV": 3.2, "resistivity_times_mean_free_path_along_best_axis_1e-16_ohm_m2": 11.8, "resistivity_times_mean_free_path_along_worst_axis_1e-16_ohm_m2": 17.4, "spin_polarisation_of_current_percent": -48}, "structure": {"cell": {"a": 4.807, "b": 6.825, "c": 6.95}, "sites": [["V", "4a", 0, 0, 0], ["V", "4b", 0.25, 0.1327, 0.3894], ["W", "4b", 0.25, 0.374, 0.1315], ["Al", "4b", 0.25, 0.257, 0.7573]], "relaxed_in": "r²SCAN", "starting_structure": "a calculated one from the Open Quantum Materials Database"}, "ground_state": {"method": "r²SCAN", "program": "dft", "energy_above_hull_meV_per_atom": 71, "magnetic_order": "ferromagnetic"}, "notes_on_the_results": {"notes": ["The plasma frequency is 3.20 eV along a, 2.61 along b and 2.55 along c, with a root mean square of 2.80.", "The resistivity times λ is 11.8 × 10⁻¹⁶ Ω m² along a, 16.0 along b and 17.4 along c, with a harmonic mean of 14.7.", "The mean plasma frequency is 1.43 eV for the majority spin and 2.41 eV for the minority spin, which add in squares. In these sums the two spins have 0.25 and 0.66 states per eV and atom, with root-mean-square velocities of 2.11 and 2.19 × 10⁵ m/s. With one relaxation time, the current's spin polarisation is 48%, in favour of the minority spin.", "The remaining notes are on the crystal's structure and ground state.", "DFT often gives a metal weak moments that the real one lacks, so this one's may not be real."]}, "run_times": {"this_property": ["r²SCAN single point with band energies, 5 runs (8 atoms, 800 k-points, spin-polarised): from 21 s (bands at 123 k-points) to 36 s (bands at 768 k-points) on 16 vCPUs, summing to 2.5 min.", "BoltzTraP2, band interpolation and Boltzmann transport, 3 runs (8 atoms, 18 bands): from 6 s (285 irreducible k-points) to 9 s (768 irreducible k-points) on 4 vCPUs (AMD EPYC), summing to 22 s.", "Together these used 42 vCPU-minutes."]}}